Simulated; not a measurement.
{"formula": "Zr4W2C3P3", "space_group": "C2/c", "property": "Bader charges", "method": {"name": "r²SCAN, with Bader's analysis of the density", "program": "our DFT code", "known_error": "In our tests on over 100 crystals, our DFT code's and VASP's mean charges of an element differed by 0.01 e in the median, and by about 0.3 e at most, in perchlorates, where our DFT code's match a calculation with all the electrons."}, "notes": ["A Bader charge is not an oxidation state: in a salt it's usually smaller, and in an alloy it also counts how the atoms share the space.", "Our own script averages the atoms' charges, and gives any maximum of the density on a bond between two like atoms of a non-metal or metalloid to those atoms.", "Electrons between the atoms, as in an electride, count as an atom's unless the density has a maximum there.", "The values leave out spin–orbit coupling."], "structure": {"cell": {"a": 10.044, "b": 5.815, "c": 12.353, "beta": 105.53}, "sites": [["Zr", "8f", 0.1192, 0.0784, 0.107], ["Zr", "8f", 0.212, 0.0859, 0.3929], ["W", "8f", 0.0602, 0.4124, 0.9131], ["C", "4c", 0.25, 0.25, 0], ["C", "8f", 0.0816, 0.2549, 0.5001], ["P", "4e", 0, 0.8802, 0.25], ["P", "8f", 0.1508, 0.4332, 0.2509]], "relaxed_in": "r²SCAN", "starting_structure": "a calculated one from the Open Quantum Materials Database"}, "values": {"mean_charges_e": {"Zr": 1.81, "W": 1.25, "C": -1.91, "P": -1.34}, "mean_basin_volumes_Å3": {"Zr": 12.1, "W": 13.8, "C": 12.7, "P": 19.9}}, "ground_state": {"method": "r²SCAN", "program": "our DFT code", "energy_above_hull_meV_per_atom": 95, "magnetic_order": "none"}, "run_times": {"this_property": ["Our DFT code, r²SCAN single point with Bader charges (24 atoms, 288 k-points): 38 s on 16 vCPUs (Intel Xeon)."]}}